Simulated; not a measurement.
{"formula": "CuAuTe2", "space_group": "I-42d", "property": "Mössbauer parameters", "of": {"nucleus": "197Au"}, "method": {"name": "r²SCAN+rVV10", "program": "dft", "known_error": "Those of linear gold(I) were 11 to 38% too small, and those of square-planar gold(III) up to 1.9 mm/s off, most of all where the measured one is near zero."}, "notes": ["Spin–orbit coupling is left out, which can move the gradients at and beside Au and Te. In our tests it moved some heavy elements' by next to nothing, and Bi's in Bi₂Se₃ by over half."], "values": {"sites": {"Au": {"isomer_shift_mm_per_s": null, "quadrupole_splitting_mm_per_s": 0.5, "Vzz_1e21_V_per_m2": 4.74, "asymmetry": 0, "Vzz_axis": "along c"}}}, "structure": {"cell": {"a": 6.066, "c": 11.616}, "sites": [["Cu", "4a", 0, 0, 0], ["Au", "4b", 0, 0, 0.5], ["Te", "8d", 0.226, 0.25, 0.125]], "relaxed_in": "r²SCAN+rVV10", "starting_structure": "a calculated one from the Alexandria database"}, "ground_state": {"method": "r²SCAN+rVV10", "program": "dft", "energy_above_hull_meV_per_atom": 96, "magnetic_order": "none"}, "notes_on_the_results": {"notes": ["The parameters are for atoms at rest. Velocities are for the γ ray of 77.3 keV. The splitting has the sign of eQVzz, for the ground level's tabulated quadrupole moment Q of +547 mb (Stone, IAEA, INDC(NDS)-0833, 2021).", "At Au the isomer shift comes out as +1.35 mm/s.", "By Löwdin's projections in the DFT code, Au's d orbitals hold 9.66 electrons, and dxy + dx²−y² − (dxz + dyz)/2 − dz² is −0.04, with z along the axis of Vzz. These counts move charge from anions to cations, so they compare only between sites with like neighbours, and to about 0.03 electron. A positive imbalance makes Vzz more positive, but uneven p orbitals, which aren't counted, often outweigh it.", "The isomer shift is against a source in Pt, from the density at the nucleus by a straight line that is fitted to the measured shifts of 12 sites. It misses those by nearly a fifth of their range, so the shift isn't given as a value."]}, "run_times": {"this_property": ["r²SCAN+rVV10 single point with electric field gradients (8 atoms, 2,025 k-points): 2.3 min on 4 vCPUs (Intel Xeon).", "r²SCAN+rVV10 single point with electric field gradients on a coarser k-mesh as a check (8 atoms, 864 k-points): 66 s on 4 vCPUs (Intel Xeon).", "r²SCAN+rVV10 single point (8 atoms, 432 k-points): 74 s on 4 vCPUs (Intel Xeon).", "Together these used 19 vCPU-minutes."]}}